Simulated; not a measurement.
{"formula": "SrCa4Te5", "space_group": "I4/mmm", "property": "effective masses", "method": {"name": "r²SCAN+rVV10 without spin–orbit coupling or phonons, as the bare bands' conductivity masses, averaged over each edge's carriers at 300 K", "program": "The DFT code and BoltzTraP2 26.3.1", "known_error": "In our tests against HSE06 with spin–orbit coupling, r²SCAN's mean masses were 8% off for the electrons of 12 semiconductors and 13% off for the holes of nine, which were mostly too light."}, "notes": ["A carrier's mass is the harmonic mean over directions.", "The distance to the next band is the least at one k-point, among the states within 0.1 eV of the edge.", "Spin–orbit coupling on its heavy atoms can change the masses markedly.", "Spin–orbit coupling splits a degenerate valence top, and can make the holes' density-of-states mass lighter.", "Coordinates of k are in the reciprocal axes of the conventional cell.", "The remaining notes are on the crystal's structure and ground state.", "The gap in r²SCAN+rVV10 is typically 20 to 30% too narrow, by our tests.", "With spin–orbit coupling a gap in r²SCAN+rVV10 is usually too narrow, so it needn't be nearer the real one than the gap without."], "structure": {"cell": {"a": 4.542, "c": 32.041}, "sites": [["Sr", "2a", 0, 0, 0], ["Ca", "4e", 0, 0, 0.2011], ["Ca", "4e", 0, 0, 0.3987], ["Te", "2b", 0, 0, 0.5], ["Te", "4e", 0, 0, 0.1026], ["Te", "4e", 0, 0, 0.2997]], "relaxed_in": "r²SCAN+rVV10", "starting_structure": "a calculated one from the Alexandria database"}, "values": {"electron_mass_mₑ": 0.37, "electron_masses_by_direction_mₑ": {"in the ab plane": 0.35, "along c": 0.41}, "electron_density_of_states_mass_mₑ": 0.85, "effective_density_of_conduction_states_at_300_K_per_cm3": 2e+19, "conduction_bottom_at": "zone-boundary point k = (0, 0, 1)", "distance_to_the_next_conduction_band_eV": 0.08, "hole_mass_mₑ": 0.62, "hole_masses_by_direction_mₑ": {"in the ab plane": 0.6, "along c": 0.65}, "hole_density_of_states_mass_mₑ": 1.1, "effective_density_of_valence_states_at_300_K_per_cm3": 2.8e+19, "valence_top_at": "Γ", "distance_to_the_next_valence_band_eV": 0.0}, "ground_state": {"method": "r²SCAN+rVV10", "program": "dft", "energy_above_hull_meV_per_atom": 11, "magnetic_order": "none"}, "notes_on_the_results": {"notes": ["Two bands meet at the valence top."]}, "run_times": {"this_property": ["r²SCAN+rVV10 single point with band energies (10 atoms, 25 k-points, bands at 30 k-points): 13 s on 4 vCPUs (AMD EPYC).", "r²SCAN+rVV10 single point with band energies, 5 runs (10 atoms, 25 k-points): from 10 s (bands at 86 k-points) to 20 s (bands at 320 k-points) on 16 vCPUs (AMD EPYC), summing to 69 s.", "BoltzTraP2, band interpolation and Boltzmann transport (10 atoms, 8 bands, 331 irreducible k-points): 22 s on 4 vCPUs (AMD EPYC).", "Together these used 21 vCPU-minutes."]}}